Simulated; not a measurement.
{"formula": "Ba2Pd4Ga3Si", "space_group": "P-4m2", "property": "electric field gradients and quadrupole couplings", "method": {"name": "r²SCAN", "program": "our DFT code", "known_error": "In our tests on 74 crystals, 83 quadrupole couplings of various elements lay typically 10% from the measured ones, and within 25% four times in five, though small ones can be far off."}, "notes": ["The gradients are for atoms at rest. Vzz is the tensor's principal value of largest size. A coupling is the size of eQVzz/h, for the isotope's tabulated quadrupole moment Q (Stone, IAEA, INDC(NDS)-0833, 2021). A site's number counts its element's sites in the structure's order."], "caution": "Some of these results are doubtful; see the notes after them.", "structure": {"cell": {"a": 4.488, "c": 10.42}, "sites": [["Ba", "2g", 0, 0.5, 0.2506], ["Pd", "1a", 0, 0, 0], ["Pd", "1b", 0.5, 0.5, 0], ["Pd", "2g", 0, 0.5, 0.6148], ["Ga", "1c", 0.5, 0.5, 0.5], ["Ga", "2g", 0, 0.5, 0.8822], ["Si", "1d", 0, 0, 0.5]], "relaxed_in": "r²SCAN", "starting_structure": "a calculated one from the Alexandria database"}, "values": {"sites": {"Ba": {"Vzz_1e21_V_per_m2": 2.79, "asymmetry": 0.89, "isotope": "137Ba", "quadrupole_coupling_size_MHz": 15.9, "highest_NQR_line_MHz": 8.94}, "Pd1": {"Vzz_1e21_V_per_m2": 8.1, "asymmetry": 0.0, "isotope": "105Pd", "quadrupole_coupling_size_MHz": 129, "highest_NQR_line_MHz": 38.8}, "Pd2": {"Vzz_1e21_V_per_m2": 7.96, "asymmetry": 0.0, "isotope": "105Pd", "quadrupole_coupling_size_MHz": 127, "highest_NQR_line_MHz": 38.1}, "Pd3": {"Vzz_1e21_V_per_m2": 6.33, "asymmetry": 0.08, "isotope": "105Pd", "quadrupole_coupling_size_MHz": 101, "highest_NQR_line_MHz": 30.3}, "Ga1": {"Vzz_1e21_V_per_m2": 0.19, "asymmetry": 0.0, "Vzz_axis": "along c", "isotope": "69Ga", "quadrupole_coupling_size_MHz": 0.769, "highest_NQR_line_MHz": 0.384}, "Ga2": {"Vzz_1e21_V_per_m2": -2.18, "asymmetry": 0.09, "Vzz_axis": "along c (towards a neighbouring Pd)", "isotope": "69Ga", "quadrupole_coupling_size_MHz": 9.01, "highest_NQR_line_MHz": 4.51}, "Si": {"Vzz_1e21_V_per_m2": -2.76, "asymmetry": 0.0}}}, "ground_state": {"method": "r²SCAN", "program": "our DFT code", "energy_above_hull_meV_per_atom": 69, "magnetic_order": "none"}, "notes_on_the_results": {"notes": ["At Ga1, a coarser mesh of k-points changes the gradient by 7%.", "By Löwdin's projections, Ga1's p orbital along the axis of Vzz holds 0.66 electrons, and the two across it 0.67 each on average; Ga2's p orbital along the axis of Vzz holds 0.76 electrons, and the two across it 0.66 each on average. These counts move charge from anions to cations, so they compare only between sites with like neighbours, and to about 0.03 electron. In our tests an imbalance of under 0.2 electron followed the gradient poorly.", "The gradient at Pd1, Pd2 and Pd3 is what is left of large parts that cancel. In our repeats of gradients over 0.3 × 10²¹ V/m² that passed our other checks, our DFT code's and VASP's sizes differed by over a quarter at 3 of 36 sites of Pd and 12 of 55 of Pt.", "At Ba, Pd1, Pd2, Pd3 and Si, a coarser mesh of k-points may change the gradient by up to a quarter, or by 0.04 × 10²¹ V/m² where it is small.", "Where the asymmetry is near 1, Vzz's sign and axis say little."]}, "run_times": {"this_property": ["Our DFT code, r²SCAN single point with electric field gradients (10 atoms, 1,960 k-points): 28 s on 16 vCPUs (AMD EPYC).", "Our DFT code, r²SCAN single point with electric field gradients (10 atoms, 864 k-points): 71 s on 4 vCPUs (AMD EPYC).", "Our DFT code, r²SCAN single point (10 atoms, 432 k-points): 59 s on 4 vCPUs (AMD EPYC).", "Together these used 16 vCPU-minutes."]}}